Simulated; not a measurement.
{"formula": "SrWF5", "space_group": "C2/c", "property": "effective masses", "method": {"name": "r²SCAN+U without spin–orbit coupling or phonons, as the bare bands' conductivity masses, averaged over each edge's carriers at 300 K", "program": "The DFT code and BoltzTraP2 26.3.1"}, "notes": ["A carrier's mass is the harmonic mean over directions.", "The distance to the next band is the least at one k-point, among the states within 0.1 eV of the edge.", "Spin–orbit coupling on its heavy atoms can change the masses markedly.", "The moments are held in their order, which a real crystal may have lost at 300 K. Another order, even of nearly the same energy, can halve or double a heavy mass.", "Values are capped at 50 mₑ. A heavier mass is only rough, and the interpolation's noise can make it far too light.", "These masses can depend strongly on the U, and with the same U two codes differed by a quarter in one of our tests. Real carriers in such a crystal may hop as small polarons, which are left out.", "Coordinates of k are in the reciprocal axes of the conventional cell.", "The remaining notes are on the crystal's structure and ground state.", "The gap in r²SCAN+U may be too narrow, but a U on Mo or W can also open a gap in a crystal that is really a metal.", "The magnetic orders were compared without spin–orbit coupling, which is strong on W, and can change which is lowest.", "r²SCAN+U can choose the wrong magnetic order, or give one to a crystal that really has none."], "caution": "Some of these results are doubtful; see the notes after them.", "values": {"electron_mass_mₑ": 0.62, "electron_masses_by_direction_mₑ": {"along c": 0.5, "along b": 0.64, "normal to the bc plane": 0.79}, "electron_density_of_states_mass_mₑ": 0.63, "effective_density_of_conduction_states_at_300_K_per_cm3": 1.2e+19, "conduction_bottom_at": "Γ", "distance_to_the_next_conduction_band_of_its_spin_eV": 0.91, "hole_mass_mₑ": "over 50", "hole_masses_by_direction_mₑ": {"along b": 40, "along a": "over 50", "normal to the ab plane": "over 50"}, "hole_density_of_states_mass_mₑ": 24, "effective_density_of_valence_states_at_300_K_per_cm3": 2.9e+21, "valence_top_at": "zone-boundary point k = (1, 0, −0.5)", "distance_to_the_next_valence_band_of_its_spin_eV": 0.23}, "structure": {"cell": {"a": 9.651, "b": 7.013, "c": 8.029, "beta": 114.4}, "sites": [["Sr", "4e", 0, 0.4621, 0.25], ["W", "4a", 0, 0, 0], ["F", "4e", 0, 0.0935, 0.25], ["F", "8f", 0.0074, 0.295, 0.9741], ["F", "8f", 0.2318, 0.0222, 0.6186]], "relaxed_in": "r²SCAN+U (U = 3 eV on W)", "starting_structure": "a calculated one from the Alexandria database"}, "ground_state": {"method": "r²SCAN+U", "program": "dft", "energy_above_hull_meV_per_atom": 48, "magnetic_order": "antiferromagnetic"}, "notes_on_the_results": {"notes": ["Holes, whose edge lies at the zone-boundary point k = (1, 0, −0.5): 39.8 mₑ along b, 79 along a and 1800 normal to the ab plane, with a harmonic mean of 78. Their density-of-states mass, with all bands and valleys, is 23.8 mₑ. At the edge's own wavevector, the next band of its spin lies 0.29 eV lower. Among the states within 0.1 eV of the edge, that vertical distance falls to about 0.23 eV.", "The remaining notes are on the crystal's structure and ground state.", "The lowest calculated mixture of competing phases rests on the fitted energy of W, with which that metal's compounds are usually off by 0.1 eV for each of its atoms, and seldom by over 0.3. Alloys and other metal-rich compounds of W are left out in r²SCAN+U, and one of them might lower the mixture."], "on_the_method": {"known_error": "We have no test on magnets or on bands as narrow as its holes', whose masses depend strongly on the functional and the U, and whose real carriers often hop as small polarons."}}, "run_times": {"this_property": ["r²SCAN+U single point with band energies, 5 runs (14 atoms, 192 k-points, spin-polarised): from 26 s (bands at 123 k-points) to 48 s (bands at 320 k-points) on 16 vCPUs (AMD EPYC), summing to 3.0 min.", "BoltzTraP2, band interpolation and Boltzmann transport (14 atoms, 6 bands, 521 irreducible k-points): 13 s on 4 vCPUs (AMD EPYC).", "Together these used 49 vCPU-minutes."]}}